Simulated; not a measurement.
{"formula": "CsAg2LaCl6", "space_group": "C2/c", "property": "orbital make-up of the electronic states", "method": {"name": "r²SCAN+rVV10, with Löwdin's projections of the states", "program": "our DFT code", "known_error": "In our tests on 61 crystals, our DFT code and VASP agreed within 0.05 eV on a centre and 1 point on a share nine times in ten, but another choice of orbitals often changes a share by 10 to 60% of itself, and typically moves a centre by 0.1 eV, or by 0.3 for an early metal's d and 0.7 for a metal's p."}, "notes": ["Our DFT code projects the states on free atoms' orbitals, made orthogonal by Löwdin's method, and our own script averages over energy, so counts and shares are approximate.", "A shell's centre is the mean energy of the middle 80% of its filled states, over all its element's atoms, and its marks are the means around their 10% and 90% points. Its count includes its share of the bonds, so a formally empty shell has one too.", "Energies are from the valence-band top, and states are counted down to −12 eV, or −17 for Cs 5p, La 5d and Cl 3p. A shell may have gaps between its marks, so its centre is a mean and needn't be a level. Weight in a distant band can pull a mark far out, and the centre too.", "The shares of the highest filled and the lowest empty state are means over any states that are degenerate with them. Those within 0.3 eV can differ, since a flatter band nearby can outweigh that state.", "The empty d shell of Cs isn't projected on, so the other atoms' shares take in part of that weight.", "The d shell of La is wide enough to take in part of the neighbours' states, so its weight in the filled states can be too high.", "The f shell of La is empty in the free atom, so its count is mixed in from other states, and its weight in the filled states depends much on the projection.", "r²SCAN puts the empty f levels of La too low, so their share of the lowest empty states can be too high.", "These states are calculated without spin–orbit coupling, which would split Cs 5p.", "The remaining notes are on the crystal's structure and ground state.", "r²SCAN+rVV10 puts Cu's and Ag's filled d levels too high, so such a compound's gap is typically 1 to 2 eV too narrow, and can close."], "caution": "Some of these results are doubtful; see the notes after them.", "structure": {"cell": {"a": 11.186, "b": 14.449, "c": 7.933, "beta": 99.32}, "sites": [["Cs", "4e", 0, 0.0783, 0.25], ["Ag", "8f", 0.1939, 0.4317, 0.0705], ["La", "4e", 0, 0.7294, 0.25], ["Cl", "8f", 0.0956, 0.2718, 0.0901], ["Cl", "8f", 0.1415, 0.1244, 0.6636], ["Cl", "8f", 0.1716, 0.4192, 0.7374]], "relaxed_in": "r²SCAN+rVV10", "starting_structure": "a calculated one from the Alexandria database"}, "values": {"filled_shells": {"Cs 5p": {"electrons_per_atom": 6.0, "centre_eV": -6.98, "lower_mark_eV": -7.1, "upper_mark_eV": -6.4}, "Ag 4d": {"electrons_per_atom": 9.9, "centre_eV": -1.88, "lower_mark_eV": -3.4, "upper_mark_eV": -0.6}, "La 5d": {"electrons_per_atom": 1.5, "centre_eV": null, "lower_mark_eV": null, "upper_mark_eV": -1.5}, "La 4f": {"electrons_per_atom": 0.2, "centre_eV": -1.73, "lower_mark_eV": -3.0, "upper_mark_eV": -0.7}, "Cl 3p": {"electrons_per_atom": 5.6, "centre_eV": -2.34, "lower_mark_eV": -3.7, "upper_mark_eV": -0.9}}, "shares_within_0.3_eV_of_the_valence_band_top_percent": {"Cl 3p": 49, "Ag 4d": 48, "the rest": 2}, "shares_within_0.3_eV_of_the_conduction_band_bottom_percent": {"Cl 3p": 6, "La 4f": 5, "La 5d": 2, "Ag 4d": 1, "the rest": 87}, "shares_of_the_highest_filled_state_percent": {"Cl 3p": 52, "Ag 4d": 45, "La 4f": 1, "the rest": 1}, "shares_of_the_lowest_empty_state_percent": {"Cl 3p": 5, "La 5d": 1, "Ag 4d": 1, "La 4f": 1, "the rest": 93}}, "ground_state": {"method": "r²SCAN+rVV10", "program": "our DFT code", "energy_above_hull_meV_per_atom": 131, "magnetic_order": "none"}, "notes_on_the_results": {"notes": ["Part of La 5d lies far down, among the s bands, which pull its lower mark down to −14.5 eV, and can pull its centre too, which comes out at −4.30 eV, so neither is given as a value.", "The highest energy at which Cs 5p holds most of the states is −6.85 eV, and the next band begins 2.60 eV above that.", "The rest of the states lies in shells that aren't named, such as most elements' outer s, or in no orbital, as between the atoms. At the conduction-band bottom it is so large that the named shells are a poor description. Most metals' empty p shells aren't projected on, so their neighbours' counts and shares take in part of that weight.", "The remaining notes are on the crystal's structure and ground state.", "The crystal's relaxation moved far from the starting structure."]}, "run_times": {"this_property": ["Our DFT code, r²SCAN+rVV10 single point with density of states (20 atoms, 36 k-points, 7×7×7 k-mesh for the density of states): 72 s on 16 vCPUs (Intel Xeon)."]}}